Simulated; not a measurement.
{"material": "amorphous Hf₆₈Al₂₀Zr₁₂ oxynitride with 28% N", "nominal_atomic_percent": {"Al": 7.5, "Hf": 25.5, "N": 17.5, "O": 45.0, "Zr": 4.5}, "how_its_cells_were_made": "The learned potential PET-MAD-S 1.6 cooled 6 melts of about 100 atoms (starting temperature 4200 to 4500 K) at 93 to 99 K/ps, with its pressure corrected to DFT's, to 45% of their starting temperature, and then to 300 K in a few ps. VASP, in r²SCAN+rVV10 without spin, then relaxed each glass's atoms and volume at 0 K. Springs kept the hot anions from pairing. So fast a quench leaves more disorder than a real glass has, and the composition may really crystallise or unmix.", "cell": "Number 5 of 6. One cell's values scatter about the glass's.", "atoms_in_the_cell": {"Al": 7, "Hf": 25, "N": 17, "O": 45, "Zr": 5}, "structure": {"method": "A learned potential's quench, last relaxed in r²SCAN+rVV10 by our DFT code.", "cubic_cell_side_angstrom": 10.737, "positions_angstrom": {"Al": [[9.97, 1.35, 9.22], [8.09, 10.38, 5.04], [10.52, 3.2, 1.0], [5.89, 6.13, 5.01], [10.03, 1.45, 3.36], [9.16, 2.82, 6.67], [8.51, 7.27, 8.93]], "Hf": [[6.12, 8.48, 7.03], [8.03, 3.89, 9.4], [0.99, 0.84, 6.19], [10.67, 5.68, 8.26], [3.81, 2.14, 1.24], [2.73, 7.78, 0.2], [5.27, 7.12, 2.16], [6.38, 8.71, 10.36], [1.62, 0.29, 0.07], [3.43, 8.11, 5.21], [10.7, 4.61, 4.56], [7.44, 4.84, 1.68], [7.14, 2.71, 4.61], [5.39, 3.46, 7.02], [4.81, 5.07, 10.27], [0.48, 8.93, 8.64], [5.66, 10.16, 2.31], [9.2, 9.81, 0.77], [4.78, 0.35, 5.3], [10.52, 6.72, 0.82], [2.39, 4.98, 1.86], [6.86, 0.7, 8.08], [2.1, 10.19, 3.21], [2.89, 3.2, 4.7], [3.23, 5.85, 7.55]], "N": [[3.85, 6.15, 1.13], [4.26, 9.47, 6.53], [4.08, 9.77, 3.74], [10.43, 10.38, 9.88], [9.82, 7.57, 7.68], [0.54, 2.23, 10.29], [5.55, 1.34, 1.68], [5.7, 9.88, 8.87], [0.87, 7.18, 9.82], [3.3, 1.18, 10.13], [7.29, 10.12, 6.63], [0.75, 9.66, 6.75], [8.13, 1.77, 9.5], [5.04, 1.42, 7.47], [4.74, 8.75, 0.92], [7.23, 10.32, 0.68], [3.22, 3.84, 0.21]], "O": [[1.67, 4.74, 8.38], [9.08, 5.75, 9.72], [2.18, 1.13, 1.91], [6.36, 3.7, 0.21], [8.96, 3.73, 5.16], [6.81, 7.44, 8.62], [6.36, 4.49, 5.47], [1.65, 8.53, 4.32], [0.51, 0.42, 4.08], [1.85, 4.88, 3.87], [7.41, 2.39, 6.77], [8.83, 1.26, 4.68], [5.11, 2.4, 5.0], [6.4, 6.31, 0.57], [10.07, 6.56, 4.21], [2.21, 1.4, 7.72], [2.13, 7.24, 6.6], [6.48, 4.53, 8.44], [6.72, 5.89, 3.28], [6.87, 8.5, 2.66], [4.81, 6.74, 6.48], [10.55, 3.05, 2.81], [0.22, 5.62, 6.28], [8.82, 3.57, 0.62], [4.1, 4.08, 8.54], [4.46, 6.79, 4.02], [3.86, 6.69, 9.28], [9.17, 9.02, 4.68], [9.31, 0.89, 1.81], [3.64, 4.32, 6.14], [3.55, 3.43, 2.83], [0.95, 2.94, 5.44], [9.48, 3.98, 7.96], [7.02, 7.47, 5.36], [6.58, 0.25, 4.14], [9.79, 8.39, 1.99], [10.1, 1.48, 7.38], [8.53, 8.24, 10.37], [1.86, 9.42, 1.34], [2.84, 1.08, 5.0], [7.41, 3.08, 2.72], [0.56, 4.78, 0.92], [8.96, 5.98, 1.97], [1.54, 6.93, 1.7], [2.37, 9.45, 9.47]], "Zr": [[7.4, 1.72, 0.92], [0.1, 7.85, 5.74], [8.4, 7.47, 3.54], [3.82, 10.7, 8.4], [2.33, 2.93, 9.23]]}}, "density": {"method": "The volume that VASP's r²SCAN+rVV10 gave after the learned potential's quench.", "known_error": "It was 4% from the measured density (root mean square) in 45 oxide glasses and dense films.", "g_per_cm3": 8.14}, "thermal_conductivity": {"method": "Calculated by the harmonic theory of Allen and Feldman, in r²SCAN+rVV10 without spin, by our plane-wave PAW DFT code. That relaxed the cell's atoms again at its volume, to 0.003 eV/Å, and found its force constants by perturbation theory, at 500 eV and Γ. They were interpolated to 4×4×4 wavevectors, with the long-ranged forces of the Born charges. A mode's diffusivity sums its couplings to the others by the heat flux, and we gave that sum's delta function a Gaussian's standard deviation of 1.2 meV, which is four spacings of the lower half of the modes. The modes have Bose–Einstein statistics, and the structure is frozen at every temperature. Anharmonicity, the long free paths of sound waves, any electrons' heat and a film's interfaces are left out.", "known_error": "It usually reads low, and it failed its check on films. For about 55 bulk oxide glasses at room temperature, it gave a median 0.8 of the measured value, and 0.65 to 1.1 for eight in ten. About a quarter of those were measured as diffusivities, which we multiplied by our own heat capacities. For 19 oxide and nitride films the median was 0.8 too, but that range was 0.5 to 1.6, and it predicted the changes between one laboratory's films no better than assuming none. In–Zn and In–Ga–Zn oxides read 0.45 to 0.75, and no oxide of Hf or Zr could be checked. Other temperatures are nearly unchecked, and the cold values can be much lower still, as Si₃N₄'s was at 100 K.", "at_300_k_w_per_m_k": 0.815, "along_x_y_and_z_at_300_k_w_per_m_k": [0.722, 0.874, 0.848], "by_temperature_w_per_m_k": {"100 K": 0.377, "150 K": 0.53, "200 K": 0.653, "250 K": 0.746, "300 K": 0.815, "400 K": 0.903, "500 K": 0.953, "600 K": 0.983}}, "dielectric_response": {"method": "Perturbation theory in r²SCAN+rVV10 by our DFT code, on a shifted 2×2×2 mesh, with the ions' part from the harmonic modes at Γ. One soft mode can dominate that part in a cell.", "known_error": "These weren't themselves checked against measurements. In 356 oxide cells both constants were a median 2% above those of a method in VASP, whose static constant erred by about 25% against measured oxides. That one was 1.6 to 1.8 times too high for five of nine films with much La or Zr, and only 0.4 to 0.6 of the four highest measured constants, those of Nb₂O₅, SrTa₂O₆, LaLuO₃ and a bismuth borate.", "electronic_dielectric_constant": 4.85, "static_dielectric_constant": 18.3, "mean_born_charges_e": {"Al": 3.02, "Hf": 4.68, "N": -3.01, "O": -2.51, "Zr": 5.2}}, "run_times": ["r²SCAN+rVV10 relaxation, perturbation theory with a field and Allen–Feldman sums in our DFT code (99 atoms): 721 s on 16 vCPUs (AMD EPYC)."]}